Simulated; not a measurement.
{"formula": "GeSeS", "space_group": "P2_1/c", "property": "point defect", "of": {"defect": "Sb on Ge's site"}, "method": {"name": "r²SCAN+rVV10 supercell at one k-point, searched from several starting structures in PBEsol, corrected for its size, and set against HSE06's band edges", "program": "VASP 6.6.1, with our DFT code for the band edges and the permittivity, and pydefect 0.10.1 for the correction", "known_error": "Twenty donors' levels were 0.15 eV from measured ones on average, but the seven deeper than 0.1 eV were 0.4 off and the worst 1.4; formation energies were 0.5 eV off for Schottky and Frenkel pairs, nearly all in halides, and a like calculation of neutral oxygen vacancies was 0.8 eV off."}, "notes": ["Charges from +1 to −1 were calculated, in a supercell of 48 atoms whose images lie 11.5 Å apart. There, at one mean-value k-point, away from Γ, VASP relaxed nine defect structures with PBEsol, and then, with r²SCAN+rVV10, the best at each charge that the defect held. A relaxation stops, often at its first step in the second functional, once it is predicted to gain under 4 meV more in the first or 8 meV in the second, and that gain is counted. One that runs out of steps may have up to 50 meV left. The size correction (after Kumagai and Oba) uses a static permittivity of 5.7 to 8.2 by axis.", "The remaining notes are on the crystal's structure and ground state.", "The gap in r²SCAN+rVV10 is typically 20 to 30% too narrow, by our tests."], "caution": "Some of these results are doubtful; see the notes after them.", "structure": {"cell": {"a": 6.207, "b": 8.434, "c": 5.989, "beta": 99.86}, "sites": [["Ge", "4e", 0.1269, 0.1388, 0.1275], ["Se", "4e", 0.2529, 0.6076, 0.5073], ["S", "4e", 0.2533, 0.1385, 0.4985]], "relaxed_in": "r²SCAN+rVV10", "starting_structure": "a calculated one, made by putting other elements into a structure from the Materials Project or the Crystallography Open Database and relaxing it with the learned potential PET-OMat"}, "values": {"host_band_gap_eV": 2.61, "stable_charges": [1, 0, -1], "transition_levels": [{"charges": "+1/0", "above_valence_band_eV": 1.13, "below_conduction_band_eV": 1.48}, {"charges": "0/-1", "above_valence_band_eV": 1.46, "below_conduction_band_eV": 1.15}], "formation_energy_with_fermi_level_at_valence_band_top_eV": {"+1": 0.01, "0": 1.14, "-1": 2.6}, "formation_energy_with_fermi_level_in_mid_gap_eV": 1.14, "growth_for_these_energies": {"favours_the_defect": "most", "chemical_potentials_from_elements_at_0_K_eV": {"Sb": -0.71, "Ge": -0.88}, "in_equilibrium_with": ["the phases into which the crystal would decompose, in its place", "solid GeSe₂ from the Materials Project", "solid SbSe₂ (structure by analogy)"]}, "unpaired_electrons": {"+1": 0, "0": 1, "-1": 0}, "capture_of_a_carrier": {"charge_before": -1, "captures": "hole", "zero_phonon_line_eV": 1.46, "relaxation_energy_eV": 0.35, "mean_phonon_energy_meV": 23, "huang_rhys_factor": 15.3, "classical_barrier_to_nonradiative_capture_eV": 0.88, "emission_peak_if_radiative_eV": 1.11, "emission_width_at_300_K_eV": 0.33}}, "ground_state": {"method": "r²SCAN+rVV10", "program": "our DFT code", "energy_above_hull_meV_per_atom": 7, "magnetic_order": "none"}, "notes_on_the_results": {"notes": ["Aligned by the mean electrostatic potential, HSE06's valence-band top lies 0.32 eV below r²SCAN+rVV10's, and its conduction-band bottom 0.32 eV above r²SCAN+rVV10's, whose gap is 1.97 eV with the supercell's settings. Unless it is said below, a deep level stays put while those edges move, so its depth changes by that edge's shift.", "At a charge of +1, it has 2 S at 2.37 Å and 2 Se at 2.53 Å, where Ge had 2 S at 2.23 Å and 2 Se at 2.37 Å. At a charge of 0, with one unpaired electron and 75% of the atoms' spin on one Se, one S and one Sb, it has 2 S at 2.46 to 2.51 Å and 2 Se at 2.61 to 2.69 Å, where Ge had 2 S at 2.23 Å and 2 Se at 2.37 Å, and lies 0.6 Å off the site. At a charge of −1, it has 2 S at 2.53 to 2.63 Å and 2 Se at 2.66 to 2.77 Å, where Ge had 2 S at 2.23 Å and 2 Se at 2.37 Å, and lies 0.8 Å off the site, and one Se atom has moved 0.7 Å away from the defect's site.", "These energies put the crystal 7 meV per atom above its competing phases of other formulas, which is within the functional's error, so it is taken as level with them, which narrows the chemical potentials' range or fixes them.", "At a charge of −1 the defect can capture a hole from the valence-band top, which frees 1.46 eV. The atoms then move, by 4.3 amu^½ Å in mass-weighted distance, and give 0.35 eV to phonons, so the emission peaks at 1.11 eV. Of that relaxation, 0.06 eV is the correction for the cell's size, mostly for the ions' polarisation beyond it. The motion and its forces are only those within the cell. By the forces that set off that motion, the phonons' mean energy is 23 meV, and so the Huang–Rhys factor is 15. That makes the band 0.21 eV wide at half its height in the cold, and 0.33 eV at 300 K. The two states' parabolas cross 0.88 eV up, which is the classical barrier to capture without light. Any error in HSE06's gap passes into these energies. Stiff modes rule the phonons' mean energy, so the Huang–Rhys factor is a lower bound. In our tests in GaN, this method's emission peaks were 0.15 to 0.9 eV too low.", "With the Fermi level less than 0.02 eV below the conduction-band bottom its energy is below zero, so it would form until it had pushed the Fermi level back.", "Only the nearest neighbours are listed, so longer bonds may be left out. HSE06 often makes so wide a gap too narrow, by a few tenths of an eV or, in the widest, by over 2 eV, so levels may lie further from one edge or both than is given, and one just inside the true gap may be missed. The edges' error also passes into the formation energies of charged states, and of those with a shallow or localised carrier."]}, "run_times": {"this_property": ["Our DFT code, r²SCAN single point, 2 runs (12 atoms): 9 s (36 k-points) and 17 s (126 k-points) on 4 vCPUs (AMD EPYC).", "Our DFT code, r²SCAN single point with band energies, 2 runs (12 atoms, 36 k-points): 8 s (bands at 56 k-points) and 12 s (bands at 95 k-points) on 16 vCPUs (AMD EPYC).", "Our DFT code, r²SCAN single point with band energies, 3 runs (12 atoms): from 13 s (36 k-points, bands at 30 k-points) to 17 s (60 k-points, bands at 4 k-points) on 4 vCPUs (AMD EPYC), summing to 46 s.", "Our DFT code, HSE06 single point with band energies (12 atoms, 45 k-points, bands at 6 k-points): 2.6 min on 16 vCPUs (AMD EPYC).", "Our DFT code, r²SCAN DFPT Γ-point phonons, permittivity and Born charges with their ground state (12 atoms, 60 k-points, further k-points of its own for the field's response): 53 s on 16 vCPUs (AMD EPYC).", "pydefect, finite-size charge corrections, 9 runs: 2 to 3 s each on 4 vCPUs, summing to 20 s.", "Its runs, timed or not, include those on the perfect crystal, and any on an element, but not those behind its hull of competing phases."]}}